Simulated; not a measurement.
{"formula": "Ag2MgFeF7", "space_group": "Imma", "property": "surface energy and band edges", "of": {"face": "(1 0 1)", "terminations": ["2 F, with 2 F at 0.54 Å and AgMgFe2 at 1.17 Å beneath it as cut", "2 F, with F at 0.38 Å beneath it as cut"]}, "method": {"name": "r²SCAN+U (U = 2.5 eV on Fe) on a slab", "program": "dft"}, "notes": ["The cut breaks 11.0 Ag–F (2.35 to 2.60 Å), 3.7 Fe–F (1.93 Å) and 1.8 Mg–F (1.95 Å) bonds per nm², besides 7.3 Ag–F (2.88 Å) contacts, for the two new faces together.", "The slab's two sides differ, so its energy and stress are their means, and any pair of numbers is in the order of the terminations.", "With a U, the d or f electrons at a face may have several states, and no other was sought.", "The slab is bare and stoichiometric. A learned potential (PET-OMat) chose its cut.", "The remaining notes are on the crystal's structure and ground state.", "In our tests on five chlorides and bromides, the gap in r²SCAN with a U was up to 1.5 eV too narrow. We have tested no fluoride, whose gap may be several eV too narrow.", "r²SCAN+U can choose the wrong magnetic order, or give one to a crystal that really has none."], "caution": "Some of these results are doubtful; see the notes after them.", "structure": {"cell": {"a": 7.309, "b": 10.3, "c": 7.69}, "sites": [["Ag", "4a", 0, 0, 0], ["Ag", "4c", 0.25, 0.25, 0.25], ["Mg", "4d", 0.25, 0.25, 0.75], ["Fe", "4b", 0, 0, 0.5], ["F", "4e", 0, 0.25, 0.8387], ["F", "8h", 0, 0.0943, 0.2784], ["F", "16j", 0.1928, 0.1155, 0.5734]], "relaxed_in": "r²SCAN+U (U = 2.5 eV on Fe)", "starting_structure": "a guess, made by putting other elements into another crystal's structure, and relaxing or resizing it with learned potentials", "slab": {"atoms": 66, "thickness_A": 15.9, "surface_cell": {"a": 7.39, "b": 7.39, "gamma": 88.3}}}, "values": {"mean_surface_energy_J_per_m2": null, "ionisation_energy_eV": null, "electron_affinity_eV": null}, "ground_state": {"method": "r²SCAN+U", "program": "dft", "energy_above_hull_meV_per_atom": 2, "magnetic_order": "antiferromagnetic"}, "notes_on_the_results": {"notes": ["As cut, the slab has an electric field inside, from a polar cut or from charge that passes between its sides, and it wasn't relaxed. Another termination of this face needn't have one. Such a field tilts a slab's levels, and makes its energy depend on its thickness. So its figures are unreliable, and none is given as a value."], "on_the_method": {"known_error": "None applies, since it gives no value."}}, "run_times": {"this_property": ["The learned potential PET-OMat, first guess at the structure, which DFT may not use (22 atoms): 8 s on 4 vCPUs (AMD EPYC).", "The learned potential PET-OMat, screening and relaxations of candidate slabs, 5 runs: from 3.0 min (at most 194 atoms, 2 faces) to 10 min (at most 96 atoms, 11 faces) on 16 vCPUs, summing to 25 min.", "r²SCAN+U single point, 29 runs (spin-polarised): from 10 s (22 atoms, 45 k-points) to 14 min (66 atoms, 64 k-points, cell with vacuum) on 16 vCPUs, summing to 1.9 h.", "r²SCAN+U single point, 2 runs (spin-polarised, cell with vacuum): 38 min (176 atoms, 32 k-points) and 42 min (132 atoms, 40 k-points) on 32 vCPUs (Intel Xeon).", "r²SCAN+U single point (22 atoms, 36 k-points, spin-polarised): 21 s on 4 vCPUs (AMD EPYC).", "r²SCAN+U relaxation in a fixed cell, 4 runs (spin-polarised, cell with vacuum): from 2.1 min (110 atoms, 3 k-points, 5 steps) to 5.9 min (132 atoms, 6 k-points, 7 steps) on 16 vCPUs (AMD EPYC), summing to 17 min.", "r²SCAN+U single point with band energies, 2 runs (spin-polarised, cell with vacuum): 7.9 min (132 atoms, 6 k-points, bands at 17 k-points) and 16 min (176 atoms, 9 k-points, bands at 15 k-points) on 16 vCPUs (AMD EPYC).", "r²SCAN+U single point with band energies (22 atoms, 3×3×3 k-mesh, bands at 1 k-point, spin-polarised): 13 s on 4 vCPUs (AMD EPYC).", "HSE06 single point with band energies (22 atoms, 3×3×3 k-mesh, bands at 5 k-points, spin-polarised): 51 s on 16 vCPUs (AMD EPYC).", "HSE06 single point, 2 runs (2 k-points, spin-polarised, cell with vacuum): 3.4 min (88 atoms) and 4.5 min (110 atoms) on 16 vCPUs (AMD EPYC).", "Together these used 93 vCPU-hours.", "These runs were for 8 cuts of its faces together."]}}